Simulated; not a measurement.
{"property": "adsorption energy", "adsorbate": "H2", "adsorbate_name": "hydrogen", "adsorbate_formula": "H2", "surface": "bare monoclinic ZrO₂(-111)", "series": ["Adsorption of light diatomic gases on bare monoclinic ZrO₂(-111), changing the molecule", "Adsorption of H2 on bare oxides, changing the oxide", "Adsorption of H2 on monoclinic ZrO₂(-111), changing how the surface is ended"], "definition": "The energy of the slab with one adsorbate, less those of the relaxed clean slab and the free adsorbate, so that a negative one means binding. It has no zero-point, thermal or spin–orbit term.", "method": "Plane-wave PAW DFT, with a dipole correction and Gaussian smearing of 0.01 eV, extrapolated to none. r²SCAN+rVV10 relaxed the slabs at a cutoff of 570 eV with the Γ point. rev-vdW-DF2, RPBE-D3, HSE06-D3 and ωB97M-V are self-consistent single points on those structures, at 510 eV (570 for ωB97M-V). D3 is the dftd3 library's, with zero damping for RPBE and Becke–Johnson damping for HSE06. The free adsorbate is in a box, at Γ. The DFT code's cutoffs are the middle of a smooth edge, and its single points have its search for lower electronic states. The slab's runs have no spin, and that with the adsorbate was tested for a magnetic state.", "slab": "The slab was cut from the bulk crystal, with 3 trilayers, of which the lowest is held. Its back is bare and relaxed. Its cell has 72 O and 36 Zr, and one adsorbate on one side, which is 0.75 per nm².", "search": "The learned potential PET-MAD with D3 proposed poses from 80 starts and 24 further moves. DFT took a few steps in 10 trials, and went on to relax 4. The search was for the whole molecule, and didn't look for its reactions, whose products may lie much lower. Starts were put in contact, so a barrier may lie between the gas and a structure here.", "known_errors": "Against 25 measured energies of small molecules on bare MgO, TiO₂ and ZnO, r²SCAN+rVV10 passed our check. It missed them by 0.12 eV on average (20% of their mean), always binding too strongly, and changes between like cases by 0.08 eV (23%). The other methods' errors in the energies were 9% in rev-vdW-DF2, 17% in RPBE-D3, 24% in HSE06-D3 and 19% in ωB97M-V. In 76 adsorptions of molecules on silicon and, less often, its oxide and nitride, mostly weak ones, the mean differences from our values corrected to CCSD(T) were 8% (0.05 eV) for r²SCAN+rVV10, 10% for rev-vdW-DF2, 12% for ωB97M-V, 15% for RPBE-D3 and 17% for HSE06-D3. In 70 random cases, two searches that were at least as thorough as this one differed by over 0.05 eV in five (by up to 1.2 eV, or about 50%), and in a sixth only one of them found a minimum with the molecule whole. So a lower structure is missed in a few per cent or more. In 25 cases, 1.3 to 2 times the area moved the energy by 0.02 eV on average (1%), and 0.19 at most. In 27 cases on nine crystalline faces, a slab half as thick again moved it by 0.01 eV on average (1%) and 0.08 at most, but on rutile TiO₂(110) the thickness moved it by up to 0.3 eV (12%).", "adsorption_energy_eV": {"r²SCAN+rVV10": -0.19, "rev-vdW-DF2": -0.15, "RPBE-D3": -0.12, "HSE06-D3": -0.2, "ωB97M-V": -0.2}, "agreement": "The 5 functionals agree on the sign. They span 0.08 eV, or 42% of r²SCAN+rVV10's value.", "in_r²SCAN+rVV10": {"geometry": {"about": "A bond here is a distance within 0.4 Å of the sum of two covalent radii, or 0.3 Å with H, and a partial one within about 0.7 Å.", "binding": "Its H is near enough to the surface's Zr for a long or partial bond.", "bonds_to_the_surface": {"adsorbate H to surface Zr (which had bonds to 6 O)": {"ang": [2.53], "bond_index_ICOBI": [0.06]}}, "height_of_its_lowest_H_over_the_outermost_O_ang": 1.27, "its_most_changed_bonds_free_and_adsorbed_ang": {"H–H": [[0.741, 0.751]]}, "largest_move_in_the_slab_but_for_H_ang": {"O": 0.04}, "shortest_distance_to_its_periodic_images_ang": 11.6}, "parts_of_the_energy_eV": {"straining_the_slab": 0.01, "straining_the_adsorbate": 0.0, "joining_the_two_in_those_shapes": -0.2}, "rVV10's_term_within_the_whole_eV": -0.06, "bader_charges_e": {"net_on_the_adsorbate's_atoms": 0.01, "at_its_closest_bonds_before_and_after": {"adsorbate H": [0.0, 0.02], "surface Zr (which had bonds to 6 O)": [2.65, 2.65]}}, "dipole_of_the_free_adsorbate_debye": 0.0, "shift_of_the_vacuum_level_on_adsorption_eV": -0.1, "vibrations": {"about": "Harmonic and unscaled. The slab is fixed. Modes against the surface are rough, and those under 100 cm⁻¹ aren't listed.", "free_per_cm": [4434], "adsorbed_per_cm": [4280, 760, 366, 254, 201, 177], "change_of_zero_point_energy_on_adsorption_eV": 0.1}, "other_relaxed_structures": [{"binding": "Its H is near enough to the surface's Zr for a long or partial bond.", "closest_bonds": ["adsorbate H to surface Zr (which had bonds to 6 O), 2.58 Å"], "energy_from_the_same_zero_eV": -0.15}], "structure": {"about": "In Å, from the slab's nearest atom, with z along the outward normal.", "cell_ang": [[11.97, 0.0, 0.0], [-4.981, 11.115, 0.0], [0.0, 0.0, 26.0]], "adsorbate": ["H 0.37 -0.16 2.51", "H 0.55 0.56 2.41"], "nearest_atoms_of_the_slab": ["Zr 0.00 0.00 0.00", "O -0.61 2.09 0.60", "O -1.20 -1.56 0.69", "O 2.03 0.58 -0.03", "O 1.25 -1.76 0.22", "O 2.14 3.06 1.14", "Zr -0.05 -3.45 0.24", "Zr 0.62 3.96 0.23", "Zr 3.17 -1.23 -0.30", "O -2.04 0.46 -0.80"]}}, "orbital_levels_from_the_vacuum_eV": {"about": "A thin slab's edges differ from a thick crystal's, and may be those of either face. An empty level within 1.2 eV of the vacuum is left out.", "r²SCAN+rVV10": {"clean_slab_over_the_whole_zone": {"highest_filled": -6.85, "lowest_empty": -2.74}, "free_adsorbate": {"highest_filled": -10.78}, "with_the_adsorbate_on_the_mesh": {"highest_filled": -6.78, "lowest_empty": -2.61, "shares_of_those_on_the_adsorbate": [0.0, 0.0]}}, "HSE06": {"clean_slab_over_the_whole_zone": {"highest_filled": -7.54, "lowest_empty": -2.34}, "free_adsorbate": {"highest_filled": -11.59}, "with_the_adsorbate_on_the_mesh": {"highest_filled": -7.47, "lowest_empty": -2.21, "shares_of_those_on_the_adsorbate": [0.0, 0.0]}}}, "runs_below": "They are those on the slab with its adsorbate, and any that ran out of memory. The references' had like inputs, and are left out with their warnings. The first steps were stopped after six on purpose, which the DFT code can call a failure.", "run_times": ["search for poses with the learned potential PET-MAD-S 1.6.0 and D3 (110 atoms): 603 s on 16 vCPUs (Intel Xeon).", "r²SCAN+rVV10 first steps from several poses in the DFT code, 3 runs (110 atoms): 125 to 544 s each on 8 vCPUs (AMD EPYC, Intel Xeon).", "r²SCAN+rVV10 relaxation, 2 runs (110 atoms): 83 to 254 s each on 8 vCPUs (AMD EPYC).", "r²SCAN+rVV10 forces at displaced structures, for vibrations, in the DFT code (110 atoms): 362 s on 8 vCPUs (AMD EPYC).", "r²SCAN+rVV10 single point, 2 runs (110 atoms): 247 to 277 s each on 8 vCPUs (AMD EPYC, Intel Xeon).", "rev-vdW-DF2 and RPBE single points (110 atoms): 68 s on 8 vCPUs (Intel Xeon).", "HSE06 single point (110 atoms): 15 s on one H200.", "ωB97M-V single point (110 atoms): 25 s on one H200."]}